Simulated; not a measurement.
{"formula": "Ba2SrAs4", "space_group": "Fdd2", "property": "point defect", "of": {"defect": "As vacancy", "site": ["As", "16b", 0.0943, 0.3287, 0.9967]}, "method": {"name": "r²SCAN+rVV10 supercell at one k-point, searched from several starting structures in PBEsol, corrected for its size, and set against HSE06's band edges", "program": "VASP 6.6.1, with our DFT code for the band edges and the permittivity, and pydefect 0.10.1 for the correction"}, "caution": "Some of these results are doubtful; see the notes after them.", "values": {"host_band_gap_eV": 1.18, "stable_charges": [1, 0], "further_charges_may_be_stable": true, "transition_levels": [{"charges": "+1/0", "above_valence_band_eV": 1.16, "below_conduction_band_eV": 0.02, "kind": "shallow donor"}], "formation_energy_with_fermi_level_at_valence_band_top_eV": {"+2": 0.6, "+1": 0.31, "0": 1.47}, "formation_energy_with_fermi_level_in_mid_gap_eV": 0.9, "growth_for_these_energies": {"favours_the_defect": "most", "chemical_potentials_from_elements_at_0_K_eV": {"As": -0.36}, "in_equilibrium_with": ["the phases into which the crystal would decompose, in its place", "solid Sr₃As₄ from the Materials Project", "solid SrAs from the Materials Project"]}, "opposite_growth": {"chemical_potentials_from_elements_at_0_K_eV": {"As": -0.22}, "in_equilibrium_with": ["the phases into which the crystal would decompose, in its place", "solid Ba₃As₄ (structure by analogy)", "solid BaAs₂ from the Materials Project"], "adds_to_formation_energy_eV": 0.14}}, "structure": {"cell": {"a": 15.409, "b": 18.753, "c": 6.078}, "sites": [["Ba", "16b", -0.0008, 0.168, 0], ["Sr", "8a", 0, 0, 0.5172], ["As", "16b", 0.0819, 0, 0.0145], ["As", "16b", 0.0943, 0.3287, 0.9967]], "relaxed_in": "r²SCAN+rVV10", "starting_structure": "a calculated one, made by putting other elements into a structure from the Materials Project or the Crystallography Open Database and relaxing it with the learned potential PET-OMat"}, "ground_state": {"method": "r²SCAN+rVV10", "program": "our DFT code", "energy_above_hull_meV_per_atom": 7, "magnetic_order": "none"}, "notes_on_the_results": {"notes": ["Charges from +3 to −1 were calculated, in a supercell of 56 atoms whose images lie 12.2 Å apart. There, at one mean-value k-point, away from Γ, VASP relaxed eight defect structures with PBEsol, and then, with r²SCAN+rVV10, the best at each charge that the defect held. A relaxation stops, often at its first step in the second functional, once it is predicted to gain under 4 meV more in the first or 8 meV in the second, and that gain is counted. One that runs out of steps may have up to 50 meV left. The size correction (after Kumagai and Oba) uses a static permittivity of 13.5 to 18.7 by axis. Of two sites it is on the one that is lowest at a charge of +1, by 0.80 eV in PBEsol. Its other charges were started only there, and on another site its levels may differ.", "Aligned by the mean electrostatic potential, HSE06's valence-band top lies 0.22 eV below r²SCAN+rVV10's, and its conduction-band bottom 0.19 eV above r²SCAN+rVV10's, whose gap is 0.77 eV with the supercell's settings. Unless it is said below, a deep level stays put while those edges move, so its depth changes by that edge's shift.", "The level (+1/0) is shallow: no deeper state of its electron was found by a search that began in PBEsol, and a hydrogen-like model with a calculated band mass of 0.47 free-electron masses binds it by roughly 0.023 eV.", "At a charge of +1, its nearest As (at first 2.47 Å away) moves about 0.15 Å inwards.", "These energies put the crystal 7 meV per atom above its competing phases of other formulas, which is within the functional's error, so it is taken as level with them, which narrows the chemical potentials' range or fixes them.", "A separate search, for the crystal's doping limits, found this defect lower, with a formation energy at the valence-band top of 1.91 eV at a charge of −1, though perhaps on another site. So a stable charge or a level may be missing or wrong here.", "At a charge of +2, where it isn't stable, the last carriers may be the band's own, which only so small a cell holds near the defect.", "The remaining notes are on the crystal's structure and ground state.", "At its size, the gap in r²SCAN+rVV10 is typically 20 to 40% too narrow, by our tests, and can be under half the real one."], "on_the_method": {"known_error": "This sort of defect wasn't checked systematically, but donors' levels deeper than 0.1 eV were 0.4 eV from measured ones on average, and anion vacancies' 0.6 eV; formation energies were 0.5 eV off for Schottky and Frenkel pairs, nearly all in halides, and a like calculation of neutral oxygen vacancies was 0.8 eV off."}}, "run_times": {"this_property": ["Our DFT code, r²SCAN single point, 2 runs (14 atoms): 17 s (24 k-points) and 42 s (96 k-points) on 4 vCPUs (AMD EPYC).", "Our DFT code, r²SCAN single point with band energies (14 atoms, 48 k-points, bands at 88 k-points): 30 s on 16 vCPUs (AMD EPYC).", "Our DFT code, r²SCAN single point with band energies (14 atoms, 48 k-points, bands at 4 k-points): 28 s on 4 vCPUs (AMD EPYC).", "Our DFT code, HSE06 single point with band energies (14 atoms, 45 k-points, bands at 2 k-points): 4.7 min on 16 vCPUs (AMD EPYC).", "Our DFT code, r²SCAN single point with band energies (14 atoms, 75 k-points, bands at 4 k-points): 45 s on 4 vCPUs (Intel Xeon).", "Our DFT code, r²SCAN DFPT Γ-point phonons, permittivity and Born charges with their ground state (14 atoms, 48 k-points, further k-points of its own for the field's response): 2.4 min on 16 vCPUs (AMD EPYC).", "pydefect, finite-size charge corrections, 15 runs: 2 to 3 s each on 4 vCPUs (AMD EPYC), summing to 39 s.", "Its runs, timed or not, include those on the perfect crystal, and any on an element, but not those behind its hull of competing phases."]}}